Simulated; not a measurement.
{"film": "amorphous In–Ga–Zn oxide (In:Ga:Zn = 1:3:6)", "defect": "one added H", "method": "Plane-wave PAW DFT in VASP 6.6.1, with the potentials In_d, Ga_d_GW, Zn, O and H, at 450 eV, in a periodic amorphous cell of about 72 metal atoms, made self-consistent at the one k-point (¼, ¼, ¼). Each run begins with a rough one in PBEsol, which in a charged cell gives a BRMIX warning, as it starts from neutral atoms. Every run is a single point at a structure that r²SCAN relaxed in our DFT code, in a cell that a learned potential had quenched. A defect's structure is a minimum from a search about one site. It needn't be the lowest there, nor its charge the stable one. The cell has one defect for about 100 O, and a uniform background cancels any charge. Its O are matched to the perfect film's by the least movement, which also names any vacant site, and a distance from the defect is from the nearest of that site and its H. r²SCAN and LAK are meta-GGAs, and HSE06 is a screened hybrid. A quadrupole coupling, as NMR sees it, is C_Q = eQV_zz/h, where V_zz is the largest principal value in size of the electric field gradient at the nucleus, with the atoms at rest and no spin. η is that tensor's asymmetry, from 0 to 1, and near 1 the sign of C_Q means little. Q is 2.85783 for ²H, −25.58 for ¹⁷O, 772 for ¹¹⁵In, 107 for ⁷¹Ga and 122 for ⁶⁷Zn, in mb (Pyykkö, Mol. Phys. 116, 1328, 2018), the last good to 8%. The cores are frozen, so their polarisation is left out. The atoms described are any H, any hydroxyl's O, the nearest metal to any H on metal and, where electrons are trapped, the nearby metal or pair of metals whose spheres gain most s electrons in r²SCAN. Beside an H, those must also match the metals that hold the electrons in our DFT code. If that leaves no O or no metal, the most changed one is added, which is that within 4 Å whose 1s level the defect moves most, up or down. In, Ga and Zn count as bonded to O within 2.65, 2.35 and 2.5 Å, and to H within 2.45, 2.2 and 2.25, and H to O within 1.3.", "film's_making": "The film is modelled by 8 cubic, periodic and stoichiometric cells of 154 atoms, with no surface and no hydrogen of their own. A learned potential cooled each from a melt, at 10 K/ps from 1,900 to 700 K, at no pressure. r²SCAN relaxed the cells to zero pressure, though a cube keeps a shear stress of about 1 GPa, and aged them: it put a vacancy (neutral, and +2) or a proton at each O, or a hydride beside each metal atom, relaxed, undid that and relaxed again, and kept any form that was over 0.04 eV lower with no O–O or metal–metal bond. A wider search can still find lower ones. A sputtered or ALD film isn't made so, and its structure may differ.", "known_errors": "Against PySCF's r²SCAN with all electrons in 11 small molecules, the gradients at In, Ga and Zn were on average 10 to 12% too small with the usual potentials, and 2 to 4% with semicore ones, which free the next s and p shells. With either they were about 4% too small at O, and 3% too large at H. In four cells of amorphous InGaZnO₄, semicore potentials raised In's by 10%, Ga's by 9% and Zn's by 4%. No value here is corrected for that. In five defects' cells with the usual potentials, a cutoff of 600 eV or four k-points moved an element's in r²SCAN by under 1% on average. No larger cell was tried, and no second code has repeated a film.", "lab_check": "Against seven measured couplings of Zn, Ga and O in crystalline oxides and hydroxides, r²SCAN's median miss was 20%, which misses our bar of 15%, LAK's 20% and HSE06's 18%. r²SCAN's were 20 to 26% too small at three Ga, 43% at the one Zn, and up to 17% too large at three O. With semicore potentials, which we tried afterwards, its median miss was 18%. We found none at In or H, or in a film.", "series": "Quadrupole couplings: added H atoms in amorphous In–Ga–Zn oxide (In:Ga:Zn = 1:3:6)", "cell": {"name": "cell 7, site 102", "atoms_with_no_defect": "In7 Ga21 Zn42 O84", "side_Å": 12.59, "film's_density_g/cm³": 5.44}, "charge": "+1", "hydrogen_is": "a hydroxyl", "atoms_within_4_Å_of_the_defect_or_described_below,_by_their_numbers_in_this_cell,_xyz_in_Å": "H 154: 0.00 0.00 0.00; O 128: 0.24 -0.84 -0.42; Ga 24: -0.44 -1.07 -2.21; Zn 59: -0.57 -2.38 0.73; O 88: 2.01 1.63 -0.23; O 148: 0.44 0.37 2.58; O 102: -0.39 0.71 -2.84; In 3: 2.93 -0.46 -0.26; Zn 51: 1.49 1.48 -2.20; Zn 49: -1.58 1.89 -1.92; O 120: -0.50 3.00 0.90; O 105: -2.48 -1.90 0.70; O 108: -2.78 1.53 -0.57; In 2: 1.93 1.73 1.97; O 127: -2.57 0.95 2.00; O 74: 2.94 -0.24 1.78; Zn 54: 1.52 -1.37 2.81; Ga 20: -1.17 0.86 3.21; Ga 16: -3.42 -0.38 1.08; O 71: -0.57 -3.55 -0.83; Zn 66: -2.39 2.65 0.98; O 133: 2.91 0.09 -2.29; O 125: -2.09 -1.81 -2.52; O 104: 0.15 -2.82 2.46; O 72: 0.81 -1.83 -3.24", "nuclei": [{"nucleus": "²H of atom 154", "is": "a hydroxyl's H", "neighbours_(and_how_many_O_each_metal_has)": "nearest O at 0.971 and 2.60 Å; its O has Ga at 1.93 Å (4 O), Zn at 2.09 Å (4 O)", "C_Q_MHz": {"r²SCAN": 0.288, "LAK": 0.288, "HSE06": 0.289}, "η": {"r²SCAN": 0.04, "LAK": 0.04, "HSE06": 0.04}}, {"nucleus": "¹⁷O of atom 128", "is": "a hydroxyl's O", "neighbours_(and_how_many_O_each_metal_has)": "Ga at 1.93 Å (4 O), Zn at 2.09 Å (4 O); H at 0.971 Å", "from_the_defect_Å": 0.97, "in_the_perfect_film": "Ga at 1.84 Å (4 O), Zn at 1.96 Å (4 O), In at 2.16 Å (5 O)", "moved_from_there_Å": 0.17, "in_the_perfect_film_in_r²SCAN": {"C_Q_MHz": 5.14, "η": 0.62}, "C_Q_MHz": {"r²SCAN": -6.23, "LAK": -6.45, "HSE06": -6.28}, "η": {"r²SCAN": 0.59, "LAK": 0.55, "HSE06": 0.6}}, {"nucleus": "⁷¹Ga of atom 24", "is": "the most changed metal within 4 Å", "neighbours": "O at 1.79, 1.83, 1.89 and 1.93 Å; nearest metal Zn at 3.16 Å", "from_the_defect_Å": 2.5, "in_the_perfect_film": "O at 1.82, 1.84, 1.85 and 1.92 Å; nearest metal Zn at 3.06 Å", "moved_from_there_Å": 0.09, "in_the_perfect_film_in_r²SCAN": {"C_Q_MHz": 16.6, "η": 0.65}, "C_Q_MHz": {"r²SCAN": 17.1, "LAK": 17.2, "HSE06": 17.5}, "η": {"r²SCAN": 0.59, "LAK": 0.6, "HSE06": 0.61}}], "other_atoms_within_4_Å": {"columns": "the atom (and its neighbours), its distance from the defect in Å, C_Q in MHz in the perfect film in r²SCAN, the same here in r²SCAN, LAK and HSE06, and η here in r²SCAN", "rows": ["Zn 59 (4 O) 2.55 -11.8 -19.0 -19.4 -19.9 0.90", "O 88 (In3Zn) 2.60 4.38 3.62 3.39 3.81 0.56", "O 148 (InGaZn) 2.65 4.91 4.49 4.08 4.77 0.35", "O 102 (GaZn3) 2.96 1.28 1.21 1.13 1.30 0.89", "In 3 (5 O) 2.97 219 461 458 486 0.28", "Zn 51 (4 O) 3.04 -22.0 -24.0 -24.3 -25.2 0.21", "Zn 49 (3 O) 3.12 60.0 60.5 61.3 60.9 0.19", "O 120 (Zn3) 3.17 -2.09 1.98 1.84 2.08 0.94", "O 105 (InGaZn) 3.20 5.60 5.54 5.14 5.77 0.35", "O 108 (GaZn2) 3.22 -3.05 -3.07 -2.92 -3.18 0.85", "In 2 (5 O) 3.25 154 149 149 160 0.63", "O 127 (Ga2Zn) 3.39 5.37 5.40 5.07 5.57 0.75", "O 74 (In3Zn) 3.44 -3.03 -2.78 -2.57 -2.96 0.36", "Zn 54 (5 O) 3.48 17.6 18.6 19.1 18.8 0.40", "Ga 20 (4 O) 3.52 -16.6 -13.7 -13.8 -14.3 0.63", "Ga 16 (4 O) 3.61 20.3 17.8 18.1 18.5 0.70", "O 71 (GaZn2) 3.69 3.61 3.42 3.17 3.57 0.24", "Zn 66 (4 O) 3.70 16.0 16.7 16.9 17.2 0.72", "O 133 (InZn3) 3.70 0.88 1.07 1.01 1.14 0.39", "O 125 (Ga2Zn) 3.74 5.32 5.32 4.91 5.52 0.50", "O 104 (GaZn3) 3.75 -2.18 -2.04 -1.93 -2.13 0.77", "O 72 (InGaZn) 3.81 4.65 5.04 4.64 5.27 0.39"]}, "run_times": ["r²SCAN ground state, with core levels and field gradients, in VASP, 2 runs (154 to 155 atoms): 496 to 504 s each on 16 vCPUs (AMD EPYC).", "LAK ground state, with core levels and field gradients, in VASP (155 atoms): 820 s on 16 vCPUs (Intel Xeon).", "HSE06 ground state, with core levels and field gradients, in VASP (155 atoms): 2,726 s on 16 vCPUs (AMD EPYC)."]}